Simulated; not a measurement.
{"formula": "Cr2NiIr8", "space_group": "C2/m", "property": "altermagnetism and spin splitting", "method": {"name": "r²SCAN", "program": "dft", "known_error": "Its classing of a given order agreed with a second analysis for all 137 antiferromagnets in our tests, so it is as sure as the calculated order and structure."}, "notes": ["In the calculated order, spins are opposed in all of the Cr–Cr pairs at 2.70 Å and in none at 3.79 Å. The real crystal's pattern can be another.", "The values leave out spin–orbit coupling.", "The remaining notes are on the crystal's structure and ground state.", "r²SCAN puts the magnetic metals Cr, Fe and Co too low in energy beside many of their compounds, so one that has been made can seem unstable, most of all where that element is among its competing phases.", "r²SCAN can give a metal moments that are too large, or that the real one lacks, and can choose the wrong order."], "structure": {"cell": {"a": 13.659, "b": 3.79, "c": 6.006, "beta": 105.28}, "sites": [["Cr", "4i", 0.2694, 0, 0.3575], ["Ni", "2a", 0, 0, 0], ["Ir", "4i", 0.0934, 0, 0.4554], ["Ir", "4i", 0.1814, 0, 0.9058], ["Ir", "4i", 0.3608, 0, 0.8129], ["Ir", "4i", 0.4543, 0, 0.2707]], "relaxed_in": "r²SCAN", "starting_structure": "a calculated one from the Alexandria database"}, "values": {"is_altermagnet": false, "largest_spin_moment_within_a_sphere_μB": 2.29}, "ground_state": {"method": "r²SCAN", "program": "dft", "energy_above_hull_meV_per_atom": 80, "magnetic_order": "antiferromagnetic"}, "notes_on_the_results": {"notes": ["It isn't an altermagnet, since a translation takes one spin's atoms to the other's, which makes the two spins' bands the same at every k-point. None of the orders that were searched is one."]}}